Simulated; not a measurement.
{"formula": "La4SnTe3", "space_group": "I4/mmm", "property": "band gap", "method": {"name": "HSE06, without phonons or spin–orbit coupling, but for the values that name the coupling", "program": "dft", "known_error": "In our tests HSE06 closed several narrow gaps, of up to 0.3 eV, and an optical one of 0.75 eV. A zero can also be false where the real crystal has a lower symmetry."}, "notes": ["The calculation keeps the crystal's symmetry, so it could miss a gap that needs orbitals or charges to order, or atoms to pair."], "values": {"band_gap_eV": 0.0, "band_gap_with_spin_orbit_eV": 0.0}, "structure": {"cell": {"a": 6.491, "c": 12.998}, "sites": [["La", "4c", 0, 0.5, 0], ["La", "4e", 0, 0, 0.2458], ["Sn", "2a", 0, 0, 0], ["Te", "2b", 0, 0, 0.5], ["Te", "4d", 0, 0.5, 0.25]], "relaxed_in": "r²SCAN+rVV10", "starting_structure": "a calculated one, made by putting other elements into a structure from the Materials Project or the Crystallography Open Database and relaxing it with the learned potential PET-OMat"}, "ground_state": {"method": "r²SCAN+rVV10", "program": "dft", "energy_above_hull_meV_per_atom": 0, "band_gap_eV": 0.0, "band_gap_with_spin_orbit_eV": 0.0, "magnetic_order": "none"}, "notes_on_the_results": {"notes": ["When HSE06 is made self-consistent with spin–orbit coupling, there is still no gap."]}, "run_times": {"this_property": ["HSE06 single point with band energies (8 atoms, 75 k-points, bands at 9 k-points): 4.7 min on 16 vCPUs (AMD EPYC).", "r²SCAN+SOC single point with band energies (8 atoms, 5×5×5 k-mesh, with a search for the band edges over many further k-points): 18 s on 16 vCPUs (AMD EPYC).", "HSE06+SOC single point with band energies (8 atoms, 75 k-points, bands at 3 k-points): 10 min on 32 vCPUs (AMD EPYC).", "r²SCAN single point, 2 runs (8 atoms): 9 s (32 k-points) and 19 s (392 k-points) on 4 vCPUs (AMD EPYC).", "r²SCAN single point with band energies (8 atoms, 200 k-points, bands at 90 k-points): 18 s on 16 vCPUs (AMD EPYC).", "Together these used 6.9 vCPU-hours."]}}